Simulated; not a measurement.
{"formula": "BaAg2MgV2O8", "space_group": "P-3", "property": "quasiparticle band gap", "method": {"name": "G₀W₀ from r²SCAN with the DFT code's correction for the incomplete basis, without phonons or spin–orbit coupling, but for the values that name the coupling", "program": "The DFT code, with the basis correction from", "known_error": "In our tests on 28 compounds of Ti, V or Cr, G₀W₀ from r²SCAN with the basis correction and the self-energy's diagonal alone missed 9 measured band gaps by 0.3 eV on average (by 6% in the median) and by 0.9 at worst, and was too wide in 7 and too narrow in 2. It lay from 0.27 eV below to 2.61 eV above the 19 measured optical gaps, which excitons can lower, and differed from them by 32% in the median. Spin–orbit coupling was included in 24 of those tests."}, "notes": ["For the gap with spin–orbit coupling, each band edge is moved as the coupling moves it in r²SCAN.", "Excitons absorb light below this gap: by some tens of meV in a covalent semiconductor, by up to several tenths of an eV in an oxide, and by 1 to 4 eV where molecular ions or separate groups, such as NO₂⁻ or VO₄³⁻, hold them.", "Coordinates of k are in the reciprocal axes of the conventional cell."], "caution": "Some of these results are doubtful; see the notes after them.", "structure": {"cell": {"a": 5.509, "c": 7.215}, "sites": [["Ag", "2d", "1/3", "2/3", 0.3175], ["Ba", "1a", 0, 0, 0], ["Mg", "1b", 0, 0, 0.5], ["V", "2d", "1/3", "2/3", 0.7489], ["O", "2d", "1/3", "2/3", 0.9815], ["O", "6g", 0.0897, 0.3331, 0.6757]], "relaxed_in": "r²SCAN", "starting_structure": "a calculated one from the Materials Cloud three-dimensional crystals database, as copied in the data set Massive Atomic Diversity"}, "values": {"band_gap_eV": 4.98, "gap_type": "indirect", "valence_top_at": "M", "conduction_bottom_at": "Γ", "least_direct_gap_eV": 5.18, "least_direct_gap_at": "L", "numerical_error_eV": 0.27, "quasiparticle_weight_at_valence_top": 0.75, "quasiparticle_weight_at_conduction_bottom": 0.82, "gap_between_the_same_states_in_r²SCAN_eV": 3.32, "gap_between_the_same_states_with_bare_exchange_eV": 12.9, "band_gap_with_spin_orbit_eV": 4.94, "least_direct_gap_with_spin_orbit_eV": 5.14}, "ground_state": {"method": "r²SCAN", "program": "dft", "energy_above_hull_meV_per_atom": 0, "band_gap_eV": 3.26, "magnetic_order": "none"}, "notes_on_the_results": {"notes": ["In r²SCAN the valence-band top is at a point near k = (0.44, −0.01, 0.46), where G₀W₀'s band is too near its own top to tell which is higher.", "In r²SCAN the conduction-band bottom is at a point near k = (0.44, −0.01, 0.46), where G₀W₀'s band is too near its own bottom to tell which is lower.", "In r²SCAN, G₀W₀'s two edge states lie 0.06 eV farther apart than r²SCAN's own band edges.", "On 36 k-points, with the screening and the empty bands cut off at 100 eV, G₀W₀'s gap is an unconverged 4.32 eV between the final edge states. Extrapolating the mesh, from 18 and 36 points, changes that by 0.00 eV. The DFT code's own correction for the incomplete basis, taken from two further runs on that finer mesh, one without it and one with it and with the program's own choice of bands and screening cutoff, changes it by +0.66 eV. The numerical error is about ±0.27 eV, mostly from the basis. The basis's share of that error isn't measured for this crystal, but is taken as 40% of the correction, and at least 0.25 eV.", "The compact d levels of Ag and V converge very slowly with the basis in GW, so where they form a band edge, the gap rests on the DFT code's correction for that basis, and may be off by a few tenths of an eV. Its accuracy isn't established for V, where the error may be larger.", "As is usual, this G₀W₀ takes only the self-energy's diagonal, and linearises the quasiparticle equation. The weights Z are from the runs without the basis correction.", "The DFT code gives the quasiparticle levels and their correction for the basis, and our own scripts extrapolate them in k-points and interpolate them onto a denser mesh of k-points."]}, "run_times": {"this_property": ["G₀W₀@r²SCAN quasiparticle energies with their ground state (14 atoms, 18 k-points, 497 bands, 100 eV screening cutoff): 27 s on 4 vCPUs (AMD EPYC).", "G₀W₀@r²SCAN quasiparticle energies with their ground state (14 atoms, 36 k-points, 497 bands, 100 eV screening cutoff): 15 s on 16 vCPUs (AMD EPYC).", "r²SCAN single point with band energies, 2 runs (14 atoms, 4×4×4 k-mesh): 7 s (bands at 3 k-points) and 9 s (bands at 10 k-points) on 4 vCPUs (AMD EPYC).", "G₀W₀@r²SCAN quasiparticle energies without the basis correction, with their ground state (14 atoms, 36 k-points, 497 bands, 100 eV screening cutoff): 40 s on 4 vCPUs (Intel Xeon).", "G₀W₀@r²SCAN quasiparticle energies with the basis correction, with their ground state (14 atoms, 36 k-points, 346 bands, 101 eV screening cutoff): 46 s on 4 vCPUs (Intel Xeon).", "r²SCAN+SOC single point with band energies (14 atoms, 4×4×4 k-mesh, with a search for the band edges over many further k-points): 11 s on 16 vCPUs (AMD EPYC).", "Together these used 16 vCPU-minutes."]}}